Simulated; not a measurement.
{"formula": "Sr3As4", "space_group": "Fdd2", "property": "infrared spectrum", "method": {"name": "r²SCAN+rVV10, from the harmonic vibrations at Γ and the Born charges, with the response to a field in r²SCAN", "program": "dft", "known_error": "In our tests of r²SCAN on 200 measured infrared and Raman lines of 41 crystals, half of the frequencies were within 1.6% and nine in ten within 7%, soft ones worst, but no intensity was compared with a measurement."}, "notes": ["By symmetry, the optical modes are 10A2, seen in Raman spectra alone; and 9A1 + 10B1 + 10B2, seen in both Raman and infrared spectra.", "Only a few kinds of bond are examined in naming a mode's motion, so it may also stretch others.", "The lines are at their harmonic, transverse frequencies. Stability away from Γ wasn't calculated. Intensities are areas, averaged over directions and for a mole of the formula as it's written. A relative one has the largest as 100, and is null where symmetry forbids the line. Brackets give the direction of the field that is absorbed. Only the main shares of the kinetic energy are given."], "caution": "The crystal's structure or ground state is in some doubt; see the notes after the results.", "values": {"infrared_active_lines": 29, "strongest_line_cm-1": 149, "its_intensity_km_per_mol": 205, "total_intensity_km_per_mol": 1250, "highest_polar_longitudinal_frequency_cm-1": 239, "lines": [{"frequency_cm-1": 60, "symmetry": "A2", "relative_intensity": null, "raman_active": true, "kinetic_energy": "As 58%, Sr 42%"}, {"frequency_cm-1": 67, "symmetry": "B2 (∥ b)", "relative_intensity": 1, "raman_active": true, "kinetic_energy": "As 65%, Sr 35%", "motion": "shifts As₄ groups"}, {"frequency_cm-1": 73, "symmetry": "B1 (∥ a)", "relative_intensity": 2, "raman_active": true, "kinetic_energy": "As 57%, Sr 43%"}, {"frequency_cm-1": 81, "symmetry": "B1 (∥ a)", "relative_intensity": 10, "raman_active": true, "kinetic_energy": "Sr 69%, As 31%"}, {"frequency_cm-1": 82, "symmetry": "A2", "relative_intensity": null, "raman_active": true, "kinetic_energy": "Sr 60%, As 40%"}, {"frequency_cm-1": 84, "symmetry": "B2 (∥ b)", "relative_intensity": 17, "raman_active": true, "kinetic_energy": "As 53%, Sr 47%"}, {"frequency_cm-1": 84, "symmetry": "A1 (∥ c)", "relative_intensity": 8, "raman_active": true, "kinetic_energy": "As 57%, Sr 43%"}, {"frequency_cm-1": 89, "symmetry": "B2 (∥ b)", "relative_intensity": 0, "raman_active": true, "kinetic_energy": "Sr 56%, As 44%"}, {"frequency_cm-1": 90, "symmetry": "B1 (∥ a)", "relative_intensity": 0, "raman_active": true, "kinetic_energy": "As 51%, Sr 49%"}, {"frequency_cm-1": 98, "symmetry": "A2", "relative_intensity": null, "raman_active": true, "kinetic_energy": "Sr 70%, As 30%"}, {"frequency_cm-1": 99, "symmetry": "A1 (∥ c)", "relative_intensity": 17, "raman_active": true, "kinetic_energy": "As 62%, Sr 38%"}, {"frequency_cm-1": 99, "symmetry": "B2 (∥ b)", "relative_intensity": 0, "raman_active": true, "kinetic_energy": "Sr 70%, As 30%"}, {"frequency_cm-1": 100, "symmetry": "A1 (∥ c)", "relative_intensity": 0, "raman_active": true, "kinetic_energy": "Sr 80%, As 20%"}, {"frequency_cm-1": 105, "symmetry": "B1 (∥ a)", "relative_intensity": 16, "raman_active": true, "kinetic_energy": "As 67%, Sr 33%"}, {"frequency_cm-1": 109, "symmetry": "B2 (∥ b)", "relative_intensity": 16, "raman_active": true, "kinetic_energy": "As 62%, Sr 38%"}, {"frequency_cm-1": 114, "symmetry": "B1 (∥ a)", "relative_intensity": 10, "raman_active": true, "kinetic_energy": "Sr 85%, As 15%"}, {"frequency_cm-1": 121, "symmetry": "A2", "relative_intensity": null, "raman_active": true, "kinetic_energy": "As 85%", "motion": "bends As₄ groups"}, {"frequency_cm-1": 124, "symmetry": "A1 (∥ c)", "relative_intensity": 5, "raman_active": true, "kinetic_energy": "As 64%, Sr 36%"}, {"frequency_cm-1": 126, "symmetry": "B1 (∥ a)", "relative_intensity": 61, "raman_active": true, "kinetic_energy": "As 62%, Sr 38%"}, {"frequency_cm-1": 129, "symmetry": "A1 (∥ c)", "relative_intensity": 0, "raman_active": true, "kinetic_energy": "Sr 57%, As 43%"}, {"frequency_cm-1": 131, "symmetry": "A2", "relative_intensity": null, "raman_active": true, "kinetic_energy": "As 84%, Sr 16%", "motion": "bends As₄ groups"}, {"frequency_cm-1": 131, "symmetry": "B2 (∥ b)", "relative_intensity": 22, "raman_active": true, "kinetic_energy": "As 59%, Sr 41%"}, {"frequency_cm-1": 133, "symmetry": "B1 (∥ a)", "relative_intensity": 79, "raman_active": true, "kinetic_energy": "Sr 58%, As 42%"}, {"frequency_cm-1": 140, "symmetry": "A2", "relative_intensity": null, "raman_active": true, "kinetic_energy": "As 51%, Sr 49%"}, {"frequency_cm-1": 143, "symmetry": "B2 (∥ b)", "relative_intensity": 5, "raman_active": true, "kinetic_energy": "Sr 70%, As 30%"}, {"frequency_cm-1": 146, "symmetry": "A2", "relative_intensity": null, "raman_active": true, "kinetic_energy": "Sr 97%"}, {"frequency_cm-1": 148, "symmetry": "B1 (∥ a)", "relative_intensity": 1, "raman_active": true, "kinetic_energy": "As 66%, Sr 34%"}, {"frequency_cm-1": 149, "symmetry": "A1 (∥ c)", "relative_intensity": 100, "raman_active": true, "kinetic_energy": "As 52%, Sr 48%"}, {"frequency_cm-1": 155, "symmetry": "B2 (∥ b)", "relative_intensity": 57, "raman_active": true, "kinetic_energy": "Sr 54%, As 46%"}, {"frequency_cm-1": 156, "symmetry": "B1 (∥ a)", "relative_intensity": 2, "raman_active": true, "kinetic_energy": "As 60%, Sr 40%"}, {"frequency_cm-1": 159, "symmetry": "B2 (∥ b)", "relative_intensity": 64, "raman_active": true, "kinetic_energy": "As 61%, Sr 39%"}, {"frequency_cm-1": 159, "symmetry": "A1 (∥ c)", "relative_intensity": 40, "raman_active": true, "kinetic_energy": "As 67%, Sr 33%"}, {"frequency_cm-1": 167, "symmetry": "A2", "relative_intensity": null, "raman_active": true, "kinetic_energy": "As 53%, Sr 47%"}, {"frequency_cm-1": 183, "symmetry": "A2", "relative_intensity": null, "raman_active": true, "kinetic_energy": "As 99%", "motion": "stretches As–As"}, {"frequency_cm-1": 188, "symmetry": "A1 (∥ c)", "relative_intensity": 2, "raman_active": true, "kinetic_energy": "As 88%", "motion": "stretches As–As"}, {"frequency_cm-1": 228, "symmetry": "B2 (∥ b)", "relative_intensity": 24, "raman_active": true, "kinetic_energy": "As 97%", "motion": "stretches As–As"}, {"frequency_cm-1": 231, "symmetry": "A2", "relative_intensity": null, "raman_active": true, "kinetic_energy": "As 97%", "motion": "stretches As–As"}, {"frequency_cm-1": 234, "symmetry": "A1 (∥ c)", "relative_intensity": 11, "raman_active": true, "kinetic_energy": "As 95%", "motion": "stretches As–As"}, {"frequency_cm-1": 234, "symmetry": "B1 (∥ a)", "relative_intensity": 39, "raman_active": true, "kinetic_energy": "As 96%", "motion": "stretches As–As"}]}, "structure": {"cell": {"a": 14.845, "b": 17.854, "c": 5.975}, "sites": [["Sr", "8a", 0, 0, 0], ["Sr", "16b", 0.002, 0.1672, 0.4745], ["As", "16b", 0.0859, 0.3299, 0.4811], ["As", "16b", 0.0859, 0.4978, 0.001]], "relaxed_in": "r²SCAN+rVV10", "starting_structure": "a measured one from the Crystallography Open Database"}, "ground_state": {"method": "r²SCAN+rVV10", "program": "dft", "energy_above_hull_meV_per_atom": 0, "magnetic_order": "none"}, "notes_on_the_results": {"notes": ["The Born charges, as means over directions and each element's atoms, are 2.30 for Sr and −1.73 for As. A line's dipole needn't follow from the mean Born charges, since their principal values run from 1.02 to 2.77 for Sr and from −3.52 to 0.26 for As.", "The remaining notes are on the crystal's structure and ground state.", "At its size, the gap in r²SCAN+rVV10 is typically 20 to 40% too narrow, by our tests, and can be under half the real one."]}, "run_times": {"this_property": ["r²SCAN+rVV10 finite-difference Γ-point phonons with their ground state (14 atoms, 81 k-points): 3.5 min on 16 vCPUs (AMD EPYC).", "r²SCAN DFPT permittivity and Born charges with their ground state (14 atoms, 81 k-points, further k-points of its own for the field's response): 1.8 min on 16 vCPUs (AMD EPYC).", "Together these used 85 vCPU-minutes."]}}